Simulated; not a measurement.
{"fragment": "Al(C2H5)2I", "formula": "AlC4H10I", "face": "γ-TiAl(110)", "about": "Part of a network of reactions for the thermal atomic layer deposition of TiAl on itself. The slab was cut from the crystal at rev-vdW-DF2's lattice (a = 2.808, c = 4.064 Å), and is 8.4 Å thick, with its lowest 57% of atoms held and Al outermost. Its indices are those of the usual four-atom cell, whose a is √2 times that one. In rev-vdW-DF2 it had the lowest surface energy, by only 1 to 3%, of 8 endings of 5 low-index faces that aren't polar, each in its smallest cell, at chemical potentials midway between those of the film's equilibria with its two neighbouring solids. In rev-vdW-DF2's tests of this slab with Cl, CO and an adatom, a finer k-mesh than the energies' moved an energy of adsorption by up to 0.02 eV (1.3%), a wider cell (where the site was the same) by 0.02 eV (1.4%), and more held layers by 0.09 eV (6.0%), where the percentages are of those energies' mean size. The film is taken to be this form of the crystal, though it may grow in another, or be amorphous. The clean slab has no moment in rev-vdW-DF2, but r²SCAN+rVV10 has a magnetic state that is 5 meV an atom lower, which isn't used.", "method": "Plane-wave PAW DFT. rev-vdW-DF2 made the structures and vibrations, from starts that learned potentials proposed, and r²SCAN+rVV10, optB88-vdW and RPBE are single points on those structures. optB88-vdW is close kin to rev-vdW-DF2, so their agreement shows little, and RPBE has no dispersion, so it binds large fragments too weakly. A star marks what is adsorbed. Each fragment is alone in its cell on a clean face, where a film that grows is crowded and rough. Energies are electronic, with no zero-point energy unless they say so. The slab is Al48Ti36, with its lowest 48 atoms held, in a cell of 1.37 nm² by 27.5 Å, with a dipole correction. Its k-mesh is 2×2 shifted for structures and 3×3 for energies, which are extrapolated from a Gaussian smearing of 0.2 eV. Each energy had a search for lower electronic states. rev-vdW-DF2's also tested for a magnet, and the other methods have spin only where it found one. Free molecules and solids were relaxed in rev-vdW-DF2 too, in cells and meshes of their own, and each method has one cutoff for them and the slab. Atoms count as bonded within 1.22 times the sum of their covalent radii plus 0.1 Å, and hollows of different stacking aren't told apart. Wavenumbers are with the slab held still, so by the reduced mass the stretch of a bond to one of its atoms is too low, by up to about half where that atom is much the lighter.", "search": "The learned potential PET-MAD relaxed 112 starts, which were made by docking it at random sites. It then tried 96 changes to the lowest. Another learned potential relaxed 144 more starts. DFT relaxed 6 of the proposed structures. Its state came from none of those searches' starts, but from a second search or a saddle's descent.", "known_errors": ["Against 9 binding energies of H, O and small molecules on Ru, Rh and Ir, derived from measurements, the mean absolute error was 0.33 eV (29% of the mean size) in rev-vdW-DF2, 0.49 (43%) in r²SCAN+rVV10, 0.33 (29%) in optB88-vdW and 0.29 (25%) in RPBE. In rev-vdW-DF2, all of them were too strong. RPBE's error is mostly that of NH₃ and two alkanes, which it binds too weakly or not at all. In rev-vdW-DF2, 7 differences between them of over 0.2 eV (0.61 on average) were 25% off, and 100% had the right sign. So rev-vdW-DF2 missed our pass mark (0.2 eV and 25%, with differences under 50% off and 85% right in sign). Trends between faces are barely tested. No measured case had a halogen, a precursor or a large ligand, or was on Mo or a compound.", "In all 26 whole reactions that were checked against tabulated enthalpies (of metal halides, carbonyls and RuO₄), all four methods put the way from the gaseous precursor to the film too far uphill, by a mean 1.6 to 1.9 eV a molecule (47% to 57% of the mean size). Their spread doesn't show this error, and how it's shared among the steps is unknown.", "A random 75 early fragments were searched again, about three times as hard and from another seed. In rev-vdW-DF2 that found a state over 0.1 eV lower (3% of a mean formation energy) in 6 of them, by at most 0.8 eV. The larger ones among them had had about 50 to 65 starts on PET-MAD, where later ones have 112."], "first_starts_that_became_something_else_on_PET-MAD": {"Al(C2H5)2* + I*": 46, "Al(C2H5)I* + C2H5*": 4, "Al(C2H5)* + C2H5* + I*": 1}, "adsorption_energy_eV": {"reaction": "Al(C2H5)2I(g) → Al(C2H5)2I*", "rev-vdW-DF2": -1.48, "r²SCAN+rVV10": -1.63, "optB88-vdW": -1.48, "RPBE": -0.35, "range": "1.28 eV, 104% of their mean size (0.15 eV without RPBE)", "signs": "agree"}, "formation_energy_eV": {"reaction": "Al(solid) + 4 CH4(g) + HI(g) → Al(C2H5)2I* + 3.5 H2(g)", "rev-vdW-DF2": 0.35, "r²SCAN+rVV10": 0.47, "optB88-vdW": 0.14, "RPBE": 1.88, "range": "1.74 eV, 245% of their mean size (0.33 eV without RPBE)", "signs": "agree"}, "desorption": {"about": "Whole, by detailed balance with an ideal gas, assuming that every collision sticks with no barrier, on 15 sites a nm². It may react sooner. The adsorbate's atoms vibrate harmonically on a rigid slab, with imaginary modes and those under 50 cm⁻¹ raised to that, which understates the entropy of what is loosely bound.", "°C": [200, 300, 400], "rev-vdW-DF2_zero_point_change_on_adsorbing_eV": -0.01, "free_energy_of_adsorption_at_10_Pa_eV": {"rev-vdW-DF2": [-0.08, 0.21, 0.49], "r²SCAN+rVV10": [-0.23, 0.06, 0.34], "optB88-vdW": [-0.07, 0.21, 0.5]}, "log10_rate_constant_per_s": {"rev-vdW-DF2": [2.9, 5.5, 7.3], "r²SCAN+rVV10": [1.3, 4.2, 6.2], "optB88-vdW": [3.0, 5.6, 7.4], "range": [1.7, 1.4, 1.2]}, "unbound_at_this_structure_or_too_weakly_bound_for_a_rate_in": ["RPBE"]}, "in_rev-vdW-DF2": {"bonded": "Al to 3 Al and 1 Ti; C to 1 Al; I to 1 Al", "bonds_to_the_slab_Å": {"Al1–Al(s)": [2.61, 2.97, 3.0], "Al1–Ti(s)": [2.85], "C2–Al(s)": [2.23], "I16–Al(s)": [2.74]}, "own_bonds_Å": {"Al1–C2": 2.24, "C2–C5": 1.53, "Al1–C9": 2.0, "C9–C12": 1.52, "Al1–I16": 2.96}, "bader_charge_e": -0.97, "bader_charges_e": {"Al1": 1.31, "C2": -0.84, "C5": 0.03, "C9": -0.62, "C12": 0.02, "I16": -0.71}, "work_function_eV": {"clean": 4.29, "with_it": 4.36}, "d_band_centre_of_the_bonded_atoms_when_clean_eV": 1.13, "largest_move_of_a_slab_atom_Å": 0.18, "wavenumbers_cm-1": "5 28 59 74 83 92 96 120 135 141 163 178 216 256 279 298 354 507 553 597 885 898 929 957 980 1006 1150 1174 1205 1215 1346 1360 1376 1385 1429 1431 1436 1445 2808 2878 2897 2899 2926 2937 2950 2961 2961 3016", "structure_Å": "Al1 0.00 0.00 1.61; C2 1.79 1.10 2.38; H3 1.94 0.22 3.03; H4 2.83 1.23 2.00; C5 1.45 2.34 3.22; H6 0.63 2.14 3.92; H7 1.12 3.18 2.59; H8 2.32 2.69 3.80; C9 -0.09 -1.33 3.10; H10 -0.01 -0.73 4.02; H11 0.84 -1.93 3.04; C12 -1.30 -2.26 3.19; H13 -1.32 -2.97 2.34; H14 -1.28 -2.88 4.11; H15 -2.25 -1.71 3.20; I16 -2.19 1.58 2.84; Ti(s) -0.26 -0.30 -1.21; Al(s) 1.86 1.12 0.16; Al(s) -2.35 1.09 0.15; Al(s) 1.82 -1.73 -0.03"}, "doubts": ["Some of these results are doubtful; see the notes after them."], "notes_on_the_results": {"doubts": ["In DFT 5 of its 6 starts didn't stay whole, and the lowest of those became Al(C2H5)* + C2H5* + I*, so this minimum may be a high and short-lived one, whose energy is no guide to how strongly the face binds it."]}, "run_times": ["a search for a fragment's poses with the learned potential PET-MAD (100 atoms): 1,005 s on 16 vCPUs (AMD EPYC).", "relaxations with a learned potential, and not DFT (100 atoms): 46 s on one shared H100.", "rev-vdW-DF2 relaxation of a slab, 7 runs (84 to 100 atoms): 24 to 368 s each on 16 vCPUs (AMD EPYC, Intel Xeon).", "rev-vdW-DF2 single point on a slab, with a search for lower electronic states, 3 runs (84 to 100 atoms): 22 to 670 s each on 16 vCPUs (AMD EPYC, Intel Xeon).", "r²SCAN+rVV10 single point on a slab, with a search for lower electronic states, 2 runs (84 to 100 atoms): 122 to 517 s each on 16 vCPUs (AMD EPYC, Intel Xeon).", "optB88-vdW single point on a slab, with a search for lower electronic states, 2 runs (84 to 100 atoms): 37 to 49 s each on 16 vCPUs (AMD EPYC).", "RPBE single point on a slab, with a search for lower electronic states, 2 runs (84 to 100 atoms): 27 to 63 s each on 16 vCPUs (AMD EPYC, Intel Xeon).", "rev-vdW-DF2 force constants of an adsorbate by finite differences in the DFT code, 3 runs (100 atoms): 557 to 2,154 s each on 16 vCPUs (AMD EPYC, Intel Xeon)."]}